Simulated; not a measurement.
{"formula": "TbNi(SO4)(OH)3", "space_group": "Pnma", "property": "a calculation that gave no result", "of": {"calculation": "Bader's analysis"}, "method": {"name": "Bader's analysis, for the crystal as relaxed in r²SCAN+U (U = 2.4 eV on Ni)", "program": "our DFT code"}, "notes": ["The remaining notes are on the crystal's structure and ground state.", "Tb is calculated as trivalent, with its 4f electrons held in the core, so their moment and levels are left out. Its PAW file is pslibrary's, regenerated with an added f projector that was set by agreement with VASP.", "Tb's filled 4f level can really lie above the anions' bands, and narrow the gap greatly.", "In our tests on oxides of divalent Mn or Ni, the gap in r²SCAN with a U was mostly too narrow, by up to 1.8 eV.", "r²SCAN+U can choose the wrong magnetic order, or give one to a crystal that really has none."], "structure": {"cell": {"a": 6.993, "b": 7.228, "c": 10.315}, "sites": [["Tb", "4c", 0.2403, 0.25, 0.1967], ["Ni", "4a", 0, 0, 0], ["H", "4c", 0.2291, 0.25, 0.925], ["H", "8d", 0.0227, 0.0498, 0.7629], ["S", "4c", 0.1205, 0.25, 0.5541], ["O", "4c", 0.0525, 0.25, 0.4171], ["O", "4c", 0.1264, 0.25, 0.9886], ["O", "4c", 0.4607, 0.25, 0.8535], ["O", "8d", 0.0461, 0.5657, 0.8085], ["O", "8d", 0.237, 0.0815, 0.576]], "relaxed_in": "r²SCAN+U (U = 2.4 eV on Ni)", "starting_structure": "a measured one from the Crystallography Open Database"}, "ground_state": {"method": "r²SCAN+U", "program": "our DFT code", "energy_above_hull_meV_per_atom": 0, "magnetic_order_without_4f_moments": "antiferromagnetic"}, "notes_on_the_results": {"notes": ["Our DFT code has no result, since this run didn't finish."]}, "run_times": {"this_calculation": ["Our DFT code, r²SCAN+U single point with Bader charges, stopped by an error, 2 runs (52 atoms, 90 k-points, spin-polarised): 6.8 to 7.3 min each on 16 vCPUs (AMD EPYC).", "Our DFT code, r²SCAN+U single point with Bader charges, stopped by an error (52 atoms, 90 k-points, spin-polarised): 6.8 min on 32 vCPUs (AMD EPYC).", "Together these used 7.4 vCPU-hours."]}}